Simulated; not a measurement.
{"series": "Wet etching of Si(OH)₂F–CH₃, with 3 further water molecules", "what_changes": "the etchant", "about": "These values are gathered from the members' own records, and the series may have further members that aren't given here. A pair of members is compared in the methods that have both. The methods disagree on it if two put it in opposite orders, each by more than any stated margin, and it's otherwise too close to tell if one is within that margin. Signs are counted likewise. A percentage is null where the mean size is within the margin. Agreement between methods doesn't show that they're right.", "quantities": [{"quantity": "the free-energy barrier at 25 °C, in kJ/mol, as the largest rise from the separate reactants, their complex or an intermediate", "methods_and_checks": ["Each cluster is a free molecule, whose name gives the bond that breaks after a dash, or as atoms 1 and 2 of its SMILES, and one step's rate isn't a film's etch rate. The functionals' values are def2-TZVPD single points by PySCF 2.15.1, in SMD water unless another continuum is named, on B3LYP-D4's structures, which a learned potential proposed, and with B3LYP-D4's vibrations. Any CCSD(T) is Psi4 1.11's DLPNO, with MP2's correction to the basis limit and ωB97M-V's solvation. The separate reactants are the cluster alone, and the etchant with its waters, each at 1 mol/L but for water, which is pure. Every method's barrier is along the path whose top is the lowest found by ωB97M-V, though it may start from a minimum beside that path, and every method's highest free energy is on that same path, which needn't be the lowest by the other methods. These calculations missed their check against measurements. ωB97M-V's barriers are 13 kJ/mol (17%) off on average for molecules in water, and order 49 of 53 clearly different pairs rightly, but its differences are about as far off as the measured ones are large. Against films' etch rates it's 27 kJ/mol (30%) off for Si, Ge and their compounds, and 44 (54%) too low for metals' oxides. It orders only 24 of 35 clear pairs of films rightly, and wrongly makes nitride faster than silica in dilute HF, and Ge slower than Si in H₂O₂.", {"for": ["OH⁻", "H₃O⁺ (hydrolysis)", "water, helped by NH₃", "water, helped by ethylenediamine", "OH⁻ with N(CH₃)₄⁺"], "about": "Water's own path also runs in such a bath, so a barrier above water's doesn't mean that this etchant slows the step."}, {"for": ["H₃O⁺ (hydrolysis)"], "about": "H₃O⁺ has to stay beside the bond, and one of its own few waters attacks, so its barrier is probably higher than in a bath. "}, {"for": ["two HF", "HF with H₃O⁺", "F⁻ with NH₄⁺", "OH⁻ with N(CH₃)₄⁺", "H₂O₂ with F⁻, as an oxidant", "H₂SO₅, as an oxidant"], "about": "The etchant's parts start together, and the cost of bringing them together from a dilute bath is left out."}, {"for": ["H₂O₂, as an oxidant", "HO₂⁻, as an oxidant", "peracetic acid, as an oxidant", "H₂O₂ with F⁻, as an oxidant", "H₂SO₅, as an oxidant"], "about": "In our oxidations by peroxides, ωB97M-V is on average 14 kJ/mol (about 12% of the barrier) above CCSD(T) at 100 highest saddles whose O–O is over 1.7 Å, by up to 49, but on average level with it at 292 shorter ones. So a barrier with a long O–O is probably too high, and its choice between two mechanisms with unlike O–O lengths is unreliable."}, {"for": ["H₂O₂, as an oxidant", "HO₂⁻, as an oxidant", "peracetic acid, as an oxidant", "H₂O₂ with F⁻, as an oxidant", "H₂SO₅, as an oxidant"], "about": "The products' complex is the lowest oxidised form that was found, which may lie further steps beyond the last saddle."}], "members": [{"member": "water", "note": "Direct.", "ωB97M-V": 185.7, "PBE0-D3(BJ)": 178.1, "r²SCAN-D4": 163.1, "LC-ωPBE-D3(BJ)": 184.3, "CCSD(T)": 197.8, "ωB97M-V in C-PCM": 190.6}, {"member": "OH⁻", "note": "Associative.", "ωB97M-V": 135.3, "PBE0-D3(BJ)": 138.6, "r²SCAN-D4": 133.2, "LC-ωPBE-D3(BJ)": 144.5, "CCSD(T)": 136.9, "ωB97M-V in C-PCM": 132.6}, {"member": "H₃O⁺ (hydrolysis)", "note": "Associative.", "PBE0-D3(BJ)": 188.3, "r²SCAN-D4": 175.6, "LC-ωPBE-D3(BJ)": 192.7, "CCSD(T)": 202.7, "ωB97M-V in C-PCM": 197.9}, {"member": "HF", "note": "Associative.", "ωB97M-V": 150.4, "PBE0-D3(BJ)": 148.7, "r²SCAN-D4": 133.6, "LC-ωPBE-D3(BJ)": 152.0, "CCSD(T)": 159.6, "ωB97M-V in C-PCM": 158.7}, {"member": "F⁻", "note": "Associative.", "ωB97M-V": 172.5, "PBE0-D3(BJ)": 169.2, "r²SCAN-D4": 151.7, "LC-ωPBE-D3(BJ)": 188.3, "CCSD(T)": 176.7, "ωB97M-V in C-PCM": 162.7}, {"member": "HF₂⁻", "note": "Direct.", "ωB97M-V": 152.5, "PBE0-D3(BJ)": 152.7, "r²SCAN-D4": 133.0, "LC-ωPBE-D3(BJ)": 159.9, "CCSD(T)": 161.7, "ωB97M-V in C-PCM": 153.5}, {"member": "two HF", "note": "Associative. Its zero leaves out the coming together of HF and HF from a dilute bath, whose free energy is +4 kJ/mol by ωB97M-V at 1 mol/L, from three waters round each. Its record lists a doubt.", "ωB97M-V": 138.2, "PBE0-D3(BJ)": 144.5, "r²SCAN-D4": 125.9, "LC-ωPBE-D3(BJ)": 144.7, "CCSD(T)": 144.9, "ωB97M-V in C-PCM": 143.9}, {"member": "HF with H₃O⁺", "note": "Associative. Its zero leaves out the coming together of HF and H₃O⁺ from a dilute bath, whose free energy is +21 kJ/mol by ωB97M-V at 1 mol/L, from three waters round each.", "ωB97M-V": 150.1, "PBE0-D3(BJ)": 149.6, "r²SCAN-D4": 135.9, "LC-ωPBE-D3(BJ)": 154.4, "CCSD(T)": 155.9, "ωB97M-V in C-PCM": 156.8}, {"member": "F⁻ with NH₄⁺", "note": "Associative. Its zero leaves out the coming together of F⁻ and NH₄⁺ from a dilute bath, whose free energy is −6 kJ/mol by ωB97M-V at 1 mol/L, from three waters round each.", "ωB97M-V": 181.0, "PBE0-D3(BJ)": 174.1, "r²SCAN-D4": 163.7, "LC-ωPBE-D3(BJ)": 193.8, "CCSD(T)": 186.3, "ωB97M-V in C-PCM": 170.8}, {"member": "H₃PO₄", "note": "Associative.", "ωB97M-V": 170.1, "PBE0-D3(BJ)": 159.0, "r²SCAN-D4": 148.3, "LC-ωPBE-D3(BJ)": 164.7, "ωB97M-V in C-PCM": 166.8}, {"member": "water, helped by NH₃", "note": "Associative.", "ωB97M-V": 153.8, "PBE0-D3(BJ)": 146.6, "r²SCAN-D4": 136.5, "LC-ωPBE-D3(BJ)": 157.3, "CCSD(T)": 161.1, "ωB97M-V in C-PCM": 155.2}, {"member": "water, helped by ethylenediamine", "note": "Associative.", "ωB97M-V": 132.0, "PBE0-D3(BJ)": 134.3, "r²SCAN-D4": 121.5, "LC-ωPBE-D3(BJ)": 139.6, "ωB97M-V in C-PCM": 130.1}, {"member": "OH⁻ with N(CH₃)₄⁺", "note": "Associative. Its zero leaves out the coming together of C₄H₁₂N⁺ and OH⁻ from a dilute bath, whose free energy is +6 kJ/mol by ωB97M-V at 1 mol/L, from three waters round each. Its record lists a doubt.", "ωB97M-V": 130.0, "PBE0-D3(BJ)": 131.5, "r²SCAN-D4": 127.7, "LC-ωPBE-D3(BJ)": 138.0, "ωB97M-V in C-PCM": 125.7}, {"member": "NH₂O⁻", "note": "Associative. Its record lists a doubt.", "ωB97M-V": 144.1, "PBE0-D3(BJ)": 150.6, "r²SCAN-D4": 138.5, "LC-ωPBE-D3(BJ)": 147.7, "CCSD(T)": 154.9, "ωB97M-V in C-PCM": 151.6}, {"member": "H₂O₂, as an oxidant", "note": "Oxidation in several steps.", "ωB97M-V": 158.8, "PBE0-D3(BJ)": 142.1, "r²SCAN-D4": 105.0, "LC-ωPBE-D3(BJ)": 182.9, "CCSD(T)": 158.8, "ωB97M-V in C-PCM": 157.3}, {"member": "HO₂⁻, as an oxidant", "note": "Oxidation in several steps.", "ωB97M-V": 127.5, "PBE0-D3(BJ)": 112.7, "r²SCAN-D4": 67.2, "LC-ωPBE-D3(BJ)": 158.5, "CCSD(T)": 104.3, "ωB97M-V in C-PCM": 132.8}, {"member": "peracetic acid, as an oxidant", "note": "Oxidation in several steps. Its record lists a doubt.", "ωB97M-V": 152.1, "PBE0-D3(BJ)": 125.3, "r²SCAN-D4": 85.0, "LC-ωPBE-D3(BJ)": 175.4, "ωB97M-V in C-PCM": 160.0}, {"member": "H₂O₂ with F⁻, as an oxidant", "note": "Oxidation in several steps. Its zero leaves out the coming together of F⁻ and H₂O₂ from a dilute bath, whose free energy is −6 kJ/mol by ωB97M-V at 1 mol/L, from three waters round each.", "ωB97M-V": 160.0, "PBE0-D3(BJ)": 142.0, "r²SCAN-D4": 100.7, "LC-ωPBE-D3(BJ)": 188.8, "CCSD(T)": 155.0, "ωB97M-V in C-PCM": 151.4}, {"member": "H₂SO₅, as an oxidant", "note": "Oxidation in several steps. Its zero leaves out the coming together of HSO₅⁻ and H₃O⁺ from a dilute bath, whose free energy is +20 kJ/mol by ωB97M-V at 1 mol/L, from three waters round each.", "ωB97M-V": 147.0, "PBE0-D3(BJ)": 125.6, "r²SCAN-D4": 87.6, "LC-ωPBE-D3(BJ)": 167.1, "ωB97M-V in C-PCM": 140.8}]}, {"quantity": "the path's highest free energy above the separate reactants at 25 °C, in kJ/mol", "methods_and_checks": ["Each cluster is a free molecule, whose name gives the bond that breaks after a dash, or as atoms 1 and 2 of its SMILES, and one step's rate isn't a film's etch rate. The functionals' values are def2-TZVPD single points by PySCF 2.15.1, in SMD water unless another continuum is named, on B3LYP-D4's structures, which a learned potential proposed, and with B3LYP-D4's vibrations. Any CCSD(T) is Psi4 1.11's DLPNO, with MP2's correction to the basis limit and ωB97M-V's solvation. The separate reactants are the cluster alone, and the etchant with its waters, each at 1 mol/L but for water, which is pure. Every method's barrier is along the path whose top is the lowest found by ωB97M-V, though it may start from a minimum beside that path, and every method's highest free energy is on that same path, which needn't be the lowest by the other methods. These calculations missed their check against measurements. ωB97M-V's barriers are 13 kJ/mol (17%) off on average for molecules in water, and order 49 of 53 clearly different pairs rightly, but its differences are about as far off as the measured ones are large. Against films' etch rates it's 27 kJ/mol (30%) off for Si, Ge and their compounds, and 44 (54%) too low for metals' oxides. It orders only 24 of 35 clear pairs of films rightly, and wrongly makes nitride faster than silica in dilute HF, and Ge slower than Si in H₂O₂.", {"for": ["OH⁻", "H₃O⁺ (hydrolysis)", "water, helped by NH₃", "water, helped by ethylenediamine", "OH⁻ with N(CH₃)₄⁺"], "about": "Water's own path also runs in such a bath, so a barrier above water's doesn't mean that this etchant slows the step."}, {"for": ["H₃O⁺ (hydrolysis)"], "about": "H₃O⁺ has to stay beside the bond, and one of its own few waters attacks, so its barrier is probably higher than in a bath. "}, {"for": ["two HF", "HF with H₃O⁺", "F⁻ with NH₄⁺", "OH⁻ with N(CH₃)₄⁺", "H₂O₂ with F⁻, as an oxidant", "H₂SO₅, as an oxidant"], "about": "The etchant's parts start together, and the cost of bringing them together from a dilute bath is left out."}, {"for": ["H₂O₂, as an oxidant", "HO₂⁻, as an oxidant", "peracetic acid, as an oxidant", "H₂O₂ with F⁻, as an oxidant", "H₂SO₅, as an oxidant"], "about": "In our oxidations by peroxides, ωB97M-V is on average 14 kJ/mol (about 12% of the barrier) above CCSD(T) at 100 highest saddles whose O–O is over 1.7 Å, by up to 49, but on average level with it at 292 shorter ones. So a barrier with a long O–O is probably too high, and its choice between two mechanisms with unlike O–O lengths is unreliable."}, {"for": ["H₂O₂, as an oxidant", "HO₂⁻, as an oxidant", "peracetic acid, as an oxidant", "H₂O₂ with F⁻, as an oxidant", "H₂SO₅, as an oxidant"], "about": "The products' complex is the lowest oxidised form that was found, which may lie further steps beyond the last saddle."}], "members": [{"member": "water", "ωB97M-V": 185.7, "PBE0-D3(BJ)": 178.1, "r²SCAN-D4": 163.1, "LC-ωPBE-D3(BJ)": 184.3, "CCSD(T)": 197.8, "ωB97M-V in C-PCM": 190.6}, {"member": "OH⁻", "ωB97M-V": 121.6, "PBE0-D3(BJ)": 123.3, "r²SCAN-D4": 113.6, "LC-ωPBE-D3(BJ)": 136.5, "CCSD(T)": 123.2, "ωB97M-V in C-PCM": 113.8}, {"member": "H₃O⁺ (hydrolysis)", "PBE0-D3(BJ)": 188.3, "r²SCAN-D4": 175.6, "LC-ωPBE-D3(BJ)": 192.7, "CCSD(T)": 202.7, "ωB97M-V in C-PCM": 197.9}, {"member": "HF", "ωB97M-V": 150.4, "PBE0-D3(BJ)": 148.7, "r²SCAN-D4": 133.6, "LC-ωPBE-D3(BJ)": 152.0, "CCSD(T)": 159.6, "ωB97M-V in C-PCM": 158.7}, {"member": "F⁻", "ωB97M-V": 172.5, "PBE0-D3(BJ)": 169.2, "r²SCAN-D4": 151.7, "LC-ωPBE-D3(BJ)": 188.3, "CCSD(T)": 176.7, "ωB97M-V in C-PCM": 162.7}, {"member": "HF₂⁻", "ωB97M-V": 152.5, "PBE0-D3(BJ)": 152.7, "r²SCAN-D4": 133.0, "LC-ωPBE-D3(BJ)": 159.9, "CCSD(T)": 161.7, "ωB97M-V in C-PCM": 153.5}, {"member": "two HF", "ωB97M-V": 138.2, "PBE0-D3(BJ)": 144.5, "r²SCAN-D4": 125.9, "LC-ωPBE-D3(BJ)": 144.7, "CCSD(T)": 144.9, "ωB97M-V in C-PCM": 143.9}, {"member": "HF with H₃O⁺", "ωB97M-V": 150.1, "PBE0-D3(BJ)": 149.6, "r²SCAN-D4": 135.9, "LC-ωPBE-D3(BJ)": 154.4, "CCSD(T)": 155.9, "ωB97M-V in C-PCM": 156.8}, {"member": "F⁻ with NH₄⁺", "ωB97M-V": 181.0, "PBE0-D3(BJ)": 174.1, "r²SCAN-D4": 163.7, "LC-ωPBE-D3(BJ)": 193.8, "CCSD(T)": 186.3, "ωB97M-V in C-PCM": 170.8}, {"member": "H₃PO₄", "ωB97M-V": 170.1, "PBE0-D3(BJ)": 159.0, "r²SCAN-D4": 148.3, "LC-ωPBE-D3(BJ)": 164.7, "ωB97M-V in C-PCM": 166.8}, {"member": "water, helped by NH₃", "ωB97M-V": 153.8, "PBE0-D3(BJ)": 146.6, "r²SCAN-D4": 136.5, "LC-ωPBE-D3(BJ)": 157.3, "CCSD(T)": 161.1, "ωB97M-V in C-PCM": 155.2}, {"member": "water, helped by ethylenediamine", "ωB97M-V": 132.0, "PBE0-D3(BJ)": 127.8, "r²SCAN-D4": 114.4, "LC-ωPBE-D3(BJ)": 137.7, "ωB97M-V in C-PCM": 130.1}, {"member": "OH⁻ with N(CH₃)₄⁺", "ωB97M-V": 106.3, "PBE0-D3(BJ)": 107.6, "r²SCAN-D4": 101.0, "LC-ωPBE-D3(BJ)": 117.9, "ωB97M-V in C-PCM": 98.0}, {"member": "NH₂O⁻", "ωB97M-V": 122.5, "PBE0-D3(BJ)": 124.9, "r²SCAN-D4": 112.7, "LC-ωPBE-D3(BJ)": 128.1, "CCSD(T)": 132.3, "ωB97M-V in C-PCM": 124.5}, {"member": "H₂O₂, as an oxidant", "ωB97M-V": 158.8, "PBE0-D3(BJ)": 142.1, "r²SCAN-D4": 105.0, "LC-ωPBE-D3(BJ)": 182.9, "CCSD(T)": 158.8, "ωB97M-V in C-PCM": 157.3}, {"member": "HO₂⁻, as an oxidant", "ωB97M-V": 125.1, "PBE0-D3(BJ)": 105.6, "r²SCAN-D4": 57.6, "LC-ωPBE-D3(BJ)": 158.5, "CCSD(T)": 102.1, "ωB97M-V in C-PCM": 122.0}, {"member": "peracetic acid, as an oxidant", "ωB97M-V": 152.1, "PBE0-D3(BJ)": 125.3, "r²SCAN-D4": 85.0, "LC-ωPBE-D3(BJ)": 175.4, "ωB97M-V in C-PCM": 160.0}, {"member": "H₂O₂ with F⁻, as an oxidant", "ωB97M-V": 160.0, "PBE0-D3(BJ)": 142.0, "r²SCAN-D4": 100.7, "LC-ωPBE-D3(BJ)": 188.8, "CCSD(T)": 155.0, "ωB97M-V in C-PCM": 151.4}, {"member": "H₂SO₅, as an oxidant", "ωB97M-V": 147.0, "PBE0-D3(BJ)": 125.6, "r²SCAN-D4": 87.6, "LC-ωPBE-D3(BJ)": 167.1, "ωB97M-V in C-PCM": 140.8}]}, {"quantity": "the free energy of the whole reaction with the neutral reagent, between separate molecules with no explicit water at 25 °C, in kJ/mol", "methods_and_checks": ["Each cluster is a free molecule, whose name gives the bond that breaks after a dash, or as atoms 1 and 2 of its SMILES, and one step's rate isn't a film's etch rate. The functionals' values are def2-TZVPD single points by PySCF 2.15.1, in SMD water unless another continuum is named, on B3LYP-D4's structures, which a learned potential proposed, and with B3LYP-D4's vibrations. Any CCSD(T) is Psi4 1.11's DLPNO, with MP2's correction to the basis limit and ωB97M-V's solvation. The separate reactants are the cluster alone, and the etchant with its waters, each at 1 mol/L but for water, which is pure.", "Against eight measured equilibria, ωB97M-V's net reactions are 28 kJ/mol (109%) too favourable for the four in which HF replaces a borate's OH, and 6 (47%) off on average for the rest.", {"for": ["HF"], "about": "Against the NBS tables (Wagman et al., J. Phys. Chem. Ref. Data 11, Suppl. 2, 1982), ωB97M-V in SMD hydrates a lone HF 14 kJ/mol (43%) too weakly, and a water 4 kJ/mol (16%) too strongly, which by itself makes the side with HF too high."}], "members": [{"member": "water", "ωB97M-V": -93.9, "PBE0-D3(BJ)": -88.8, "r²SCAN-D4": -99.0, "LC-ωPBE-D3(BJ)": -89.0, "CCSD(T)": -96.0, "ωB97M-V in C-PCM": -102.4}, {"member": "HF", "ωB97M-V": -122.6, "PBE0-D3(BJ)": -116.4, "r²SCAN-D4": -130.4, "LC-ωPBE-D3(BJ)": -116.3, "CCSD(T)": -126.2, "ωB97M-V in C-PCM": -128.7}, {"member": "H₃PO₄", "ωB97M-V": -80.4, "PBE0-D3(BJ)": -75.7, "r²SCAN-D4": -84.6, "LC-ωPBE-D3(BJ)": -77.6, "CCSD(T)": -84.2, "ωB97M-V in C-PCM": -88.0}, {"member": "H₂O₂, as an oxidant", "ωB97M-V": -320.6, "PBE0-D3(BJ)": -314.7, "r²SCAN-D4": -318.2, "LC-ωPBE-D3(BJ)": -319.3, "CCSD(T)": -331.5, "ωB97M-V in C-PCM": -322.8}, {"member": "peracetic acid, as an oxidant", "ωB97M-V": -324.0, "PBE0-D3(BJ)": -315.7, "r²SCAN-D4": -312.1, "LC-ωPBE-D3(BJ)": -323.7, "CCSD(T)": -332.1, "ωB97M-V in C-PCM": -324.2}, {"member": "H₂SO₅, as an oxidant", "ωB97M-V": -342.8, "PBE0-D3(BJ)": -336.7, "r²SCAN-D4": -332.8, "LC-ωPBE-D3(BJ)": -345.0, "CCSD(T)": -351.3, "ωB97M-V in C-PCM": -344.0}], "agreement": {"margin": 4.0, "all methods": {"on_each_member's_sign": {"agree": 6, "disagree": 0}, "on_each_pair's_order": {"agree": 14, "disagree": 1}}, "PBE0-D3(BJ) against ωB97M-V": {"on_each_member's_sign": {"agree": 6, "disagree": 0}, "on_each_pair's_order": {"agree": 14, "disagree": 0, "too_close_to_tell": 1}, "mean_difference": 6.05, "mean_absolute_difference_as_percent_of_the_mean_size": 2.8, "mean_absolute_difference_in_changes_between_members_as_percent_of_their_mean_size": 1.0}, "r²SCAN-D4 against ωB97M-V": {"on_each_member's_sign": {"agree": 6, "disagree": 0}, "on_each_pair's_order": {"agree": 14, "disagree": 0, "too_close_to_tell": 1}, "mean_difference": 1.2, "mean_absolute_difference_as_percent_of_the_mean_size": 3.2, "mean_absolute_difference_in_changes_between_members_as_percent_of_their_mean_size": 6.8}, "LC-ωPBE-D3(BJ) against ωB97M-V": {"on_each_member's_sign": {"agree": 6, "disagree": 0}, "on_each_pair's_order": {"agree": 14, "disagree": 0, "too_close_to_tell": 1}, "mean_difference": 2.23, "mean_absolute_difference_as_percent_of_the_mean_size": 1.4, "mean_absolute_difference_in_changes_between_members_as_percent_of_their_mean_size": 2.6}, "CCSD(T) against ωB97M-V": {"on_each_member's_sign": {"agree": 6, "disagree": 0}, "on_each_pair's_order": {"agree": 14, "disagree": 0, "too_close_to_tell": 1}, "mean_difference": -6.17, "mean_absolute_difference_as_percent_of_the_mean_size": 2.9, "mean_absolute_difference_in_changes_between_members_as_percent_of_their_mean_size": 2.9}, "ωB97M-V in C-PCM against ωB97M-V": {"on_each_member's_sign": {"agree": 6, "disagree": 0}, "on_each_pair's_order": {"agree": 14, "disagree": 0, "too_close_to_tell": 1}, "mean_difference": -4.3, "mean_absolute_difference_as_percent_of_the_mean_size": 2.0, "mean_absolute_difference_in_changes_between_members_as_percent_of_their_mean_size": 2.9}}}]}